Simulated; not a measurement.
{"formula": "C18H26K2N2O4S4", "space_group": "P-1", "property": "Seebeck coefficient against doping and temperature", "of": {"carriers": "electrons"}, "method": {"name": "Boltzmann equation at a constant relaxation time, on HSE06's bands with spin–orbit coupling, as our own script fitted them to its levels and r²SCAN's", "program": "The DFT code and BoltzTraP2 26.3.1", "known_error": "In our only tests with gaps over 1 eV in r²SCAN, on three oxides and TiCoSb, whose gaps reach 2.2 eV, it fell short of all 14 measured coefficients, typically by a third. Our checks add no k-points between the lines that a note describes, so a value can occasionally be off by several times what they show, above all where many bands cross near an edge, as in a supercell."}, "notes": ["Each mass is that of one parabolic band with as many electrons and the same conductivity or Seebeck coefficient.", "The values without an axis are for grains of all orientations side by side. In so low a symmetry the axes are the conductivity's principal ones, which are found anew at each doping and temperature.", "While one sign of carrier conducts, the coefficient depends on how the relaxation time changes with energy, and not on its length. The second set of values has scattering in proportion to the density of states, which in doped crystals missed measurements by more, nearly always falling short, and sometimes had the wrong sign.", "The highest power factor is sought among the dopings of 10¹⁷ to 10²¹ per cm³ that give the coefficient the carriers' own sign, and leave the Fermi level within 0.5 eV of the gap.", "Doping only moves the Fermi level in the static crystal's bands, which is crude at 10²¹ per cm³. Phonon drag and polarons are left out, and whether the crystal can be so doped or so heated isn't calculated.", "The remaining notes are on the crystal's structure and ground state.", "The gap in r²SCAN+rVV10 is typically 20 to 30% too narrow, by our tests."], "structure": {"cell": {"a": 6.333, "b": 7.98, "c": 12.025, "alpha": 102.23, "beta": 102.98, "gamma": 92.35}, "sites": [["K", "2i", 0.0852, 0.1778, 0.4068], ["C", "2i", 0.0129, 0.1233, 0.8259], ["C", "2i", 0.0903, 0.7952, 0.8654], ["C", "2i", 0.1142, 0.1442, 0.1378], ["C", "2i", 0.124, 0.6182, 0.888], ["C", "2i", 0.1526, 0.9812, 0.1567], ["C", "2i", 0.2163, 0.063, 0.828], ["C", "2i", 0.2553, 0.9005, 0.8483], ["C", "2i", 0.3383, 0.4711, 0.7554], ["C", "2i", 0.4951, 0.4282, 0.0326], ["O", "2i", 0.2807, 0.0052, 0.5639], ["O", "2i", 0.4746, 0.7033, 0.5418], ["N", "2i", 0.3237, 0.5493, 0.8649], ["H", "2i", 0.0164, 0.4699, 0.1646], ["H", "2i", 0.0187, 0.7516, 0.1923], ["H", "2i", 0.1306, 0.6232, 0.9806], ["H", "2i", 0.2442, 0.2269, 0.1266], ["H", "2i", 0.3119, 0.9348, 0.1595], ["H", "2i", 0.343, 0.1418, 0.8104], ["H", "2i", 0.3758, 0.1012, 0.6178], ["H", "2i", 0.3669, 0.9054, 0.5585], ["H", "2i", 0.343, 0.4258, 0.0604], ["H", "2i", 0.4131, 0.853, 0.8474], ["H", "2i", 0.3861, 0.621, 0.5658], ["H", "2i", 0.4519, 0.6622, 0.4564], ["H", "2i", 0.4968, 0.6952, 0.0256], ["S", "2i", 0.1248, 0.4709, 0.6393], ["S", "2i", 0.4293, 0.624, 0.2627]], "relaxed_in": "r²SCAN+rVV10", "starting_structure": "a measured one from the Crystallography Open Database"}, "values": {"net_doping_per_cm3": [1e+18, 1e+19, 1e+20, 1e+21], "seebeck_coefficient_microvolt_per_K": {"300 K": [-690, -491, -292, -87], "600 K": [-728, -530, -331, -127], "900 K": [-755, -557, -358, -157]}, "seebeck_coefficient_with_scattering_by_density_of_states_microvolt_per_K": {"300 K": [-669, -471, -275, -80], "600 K": [-718, -519, -320, -117], "900 K": [-745, -546, -348, -146]}, "seebeck_coefficient_by_axis_microvolt_per_K": {"best conducting": {"300 K": [-691, -492, -293, -86], "600 K": [-722, -524, -324, -116], "900 K": [-742, -544, -344, -139]}, "second": {"300 K": [-670, -471, -274, -82], "600 K": [-729, -531, -333, -139], "900 K": [-784, -586, -389, -224]}, "third": {"300 K": [-718, -520, -320, -109], "600 K": [-777, -578, -380, -185], "900 K": [-804, -605, -406, -180]}}, "conductivity_over_relaxation_time_1e18_per_ohm_m_s": {"300 K": [0.007, 0.07, 0.68, 5.6], "600 K": [0.0047, 0.047, 0.46, 3.8], "900 K": [0.0034, 0.033, 0.33, 2.8]}, "conductivity_over_relaxation_time_by_axis_1e18_per_ohm_m_s": {"best conducting": {"300 K": [0.016, 0.16, 1.6, 13], "600 K": [0.011, 0.11, 1.1, 8.7], "900 K": [0.0074, 0.074, 0.73, 6.0]}, "second": {"300 K": [0.0029, 0.029, 0.28, 2.1], "600 K": [0.0018, 0.018, 0.18, 1.5], "900 K": [0.0014, 0.014, 0.14, 1.2]}, "third": {"300 K": [0.0015, 0.015, 0.15, 1.4], "600 K": [0.0014, 0.014, 0.14, 1.3], "900 K": [0.0013, 0.012, 0.12, 1.2]}}, "fermi_level_above_the_conduction_band_bottom_eV": {"300 K": [-0.15, -0.09, -0.03, 0.05], "600 K": [-0.36, -0.24, -0.12, 0.02], "900 K": [-0.57, -0.4, -0.21, -0.02]}, "conductivity_mass_in_electron_masses": {"300 K": [4.0, 4.1, 4.1, 5.0], "600 K": [6.0, 6.0, 6.1, 7.4], "900 K": [8.4, 8.4, 8.5, 10]}, "seebeck_mass_in_electron_masses": {"300 K": [4.6, 4.6, 4.5, 3.1], "600 K": [3.1, 3.1, 3.0, 2.4], "900 K": [2.5, 2.5, 2.5, 2.2]}, "highest_power_factor_over_relaxation_time_1e10_W_per_m_K2_s": {"300 K": 7.7, "600 K": 7.7, "900 K": 7.4}, "doping_at_that_power_factor_per_cm3": {"300 K": 3e+20, "600 K": 5e+20, "900 K": 6e+20}, "seebeck_coefficient_at_that_power_factor_microvolt_per_K": {"300 K": -192, "600 K": -196, "900 K": -198}, "gap_of_these_bands_eV": 3.85}, "ground_state": {"method": "r²SCAN+rVV10", "program": "dft", "energy_above_hull_meV_per_atom": 121, "magnetic_order": "none"}, "notes_on_the_results": {"notes": ["The bands are r²SCAN's, corrected by a fit to HSE06's own levels at 37 k-points. Near the edges the fit misses a point that is left out of it by about 2 meV, on average.", "The bands have a gap of 3.85 eV, against a gap of 3.00 eV in r²SCAN with spin–orbit coupling.", "Within 0.3 eV of their bottom, the conduction bands have minima at the zone-boundary point k = (0.5, 0, −0.5) (one valley) and at a point near k = (0.4, −0.15, 0.17) (2 valleys, 0.14 eV higher). Here k is in the reciprocal axes of the conventional cell. Valleys with a barrier of under 15 meV between them count as one. Where two bands cross, the interpolation can make the crossing look like a valley.", "The sums count the calculated bands' states within 1.2 eV of the band edges, with BoltzTraP2's limit on the Fermi function's argument (fd._FD_XMAX) set to 60. For the second set, our script finds the mean squared velocity at each energy in bins of 0.005 meV, on up to eight randomly shifted k-meshes.", "BoltzTraP2 interpolated the bands from 544 k-points that symmetry leaves distinct, and misses further points near the edges by about 1 meV. The crystal's lattice planes lie up to 11.4 Å apart, so each k-point near a band edge was put on a line of 12 across the zone, at right angles to those planes. As a check, the sums were repeated with lines of half as many, and with a Fourier series that is smoother from one line to the next, each time with other random shifts. That changes the given tables of Seebeck coefficients and conductivities by 2% or less, with a coefficient's size taken as at least 86 μV/K and at most 500."]}, "run_times": {"this_property": ["r²SCAN single point, 2 runs (56 atoms): 9 s (20 k-points) and 18 s (72 k-points) on 16 vCPUs (AMD EPYC).", "r²SCAN single point with band energies, 3 runs (56 atoms, 20 k-points): from 18 s (bands at 64 k-points) to 25 s (bands at 105 k-points) on 16 vCPUs (AMD EPYC), summing to 64 s.", "r²SCAN+SOC single point with band energies, 5 runs (56 atoms, 20 k-points): from 13 s (bands at 7 k-points) to 2.7 min (bands at 81 k-points) on 16 vCPUs, summing to 5.7 min.", "Gaussian-process model of a hybrid's correction to the bands, 3 runs: 1 to 2 s each on 4 vCPUs (Intel Xeon), summing to 4 s.", "HSE06+SOC single point with band energies, 5 runs (56 atoms, 12 k-points, bands at 6 k-points, light settings): 2.2 to 3.2 min each on 32 vCPUs (Intel Xeon), summing to 14 min.", "r²SCAN+SOC single point with band energies, 4 runs (56 atoms, 20 k-points): from 3.5 min (bands at 88 k-points) to 10 min (bands at 87 k-points) on 16 vCPUs (Intel Xeon), summing to 23 min.", "BoltzTraP2, band interpolation and Boltzmann transport, 3 runs (56 atoms, 12 bands): from 11 s (274 irreducible k-points) to 15 s (544 irreducible k-points) on 4 vCPUs (Intel Xeon), summing to 40 s.", "BoltzTraP2, band interpolation and search for valleys (56 atoms, 12 bands, 201 irreducible k-points): 3 s on 4 vCPUs (Intel Xeon).", "Together these used 15 vCPU-hours."]}}